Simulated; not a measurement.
{"material": "amorphous Ti₆₄Hf₁₄Nb₁₃Si₉ oxide", "family": "optical oxide films and glasses", "design": {"base": "Ti", "second": "Nb", "second_percent": 13, "third": "Si", "third_percent": 9, "fourth": "Hf", "fourth_percent": 14}, "nominal_atomic_percent": {"Hf": 4.57, "Nb": 4.24, "O": 67.37, "Si": 2.94, "Ti": 20.88}, "method": "One cell of this glass, which learned potentials quenched from the melt and DFT then relaxed. One cell's values scatter about the glass's. Springs kept the hot anions from pairing. So fast a quench leaves more disorder than a real glass has, and the composition may really crystallise or unmix. VASP then calculated the cells in r²SCAN+rVV10 at one k-point, without spin. A cell counts as relaxed if no force is over 0.15 eV/Å. A learned potential proposes how the ions follow a strain or a field, and directions in which it slides are pinned. That can leave one cell's modulus a fifth too high. The moduli are Voigt's averages, an upper bound. Neighbours are counted within 1.32 times the cation's usual distance to its three nearest anions, and their means are over the cations. The mean bond length averages each kind of bond's median. The formation energy is from the elements' crystals and molecules, whose runs had their own cutoff and k-meshes, with no correction. The electrons' responses are plain r²SCAN's. The spectrum is of independent electrons on a finer mesh, with the empty bands raised by HSE06's shift. Tauc's line is fitted where α is 30,000 to 200,000 per cm, and no gap is given where it ends well below the cells' lowest transitions. The index is at 633 nm, from ε∞ in a finite field, with that spectrum's dispersion.", "check_against_measurements": {"summary": "Against measurements on dense films and bulk glasses of oxides and oxynitrides, this method's mean error, and its root-mean-square error in a change, were: density 1% low and 5% (45 cases); Young's modulus 18% low and 21% (29 cases); index 1% high and 3% (34 cases); dielectric constant κ 3% low and 37% (76 cases); Tauc gap 13% low and 23% (31 cases, and 1 with no value). Over amorphous materials of all sorts, they were 1% high and 2% for 50 bond lengths, and 1% high and 13% for 53 coordination numbers. No formation energy or thermal conductivity was compared.", "properties": {"density": {"bar": "met", "least_change_taken_as_resolved": "12%"}, "Young's modulus": {"bar": "missed, with an error in a change of 21% (23% among films), against a bar of 11% and 64% for predicting no change", "least_change_taken_as_resolved": "26%"}, "refractive index": {"bar": "missed, with an error in a change of 4.1% among films, against a bar of 3.5% and 19% for predicting no change", "least_change_taken_as_resolved": "7%"}, "dielectric constant κ": {"bar": "missed, with an error in a change of 37% (45% among films), against a bar of 15% and 90% for predicting no change", "least_change_taken_as_resolved": "57%"}, "Tauc gap": {"bar": "missed, with an error in a change of 23%, against a bar of 9% and 39% for predicting no change", "least_change_taken_as_resolved": "26%"}, "mean bond length": {"bar": "missed, with an error in a change of 2.7% among films, against a bar of 2% and 22% for predicting no change", "least_change_taken_as_resolved": "4%"}, "mean coordination number": {"bar": "missed, with an error in a change of 13% (15% among films), against a bar of 10% and 69% for predicting no change", "least_change_taken_as_resolved": "17%"}}}, "atoms_in_the_cell": {"Hf": 4, "Nb": 4, "O": 66, "Si": 3, "Ti": 21}, "density_g_per_cm3": 4.591, "youngs_modulus_gpa": 115.148, "mean_coordination": 5.531, "mean_bond_length_angstrom": 1.933, "formation_energy_ev_per_atom": -3.245, "static_dielectric_constant": 24.9, "refractive_index": 2.267, "tauc_gap_ev": 4.138, "bulk_modulus_gpa": 96.808, "shear_modulus_gpa": 44.228, "electronic_dielectric_constant": 4.869, "hse06_gap_between_levels_at_gamma_ev": 4.224, "failures": [], "structure_from_the_learned_potential": {"cubic_cell_side_angstrom": 10.518, "positions_angstrom": {"Hf": [[5.784, 6.66, 1.909], [0.707, 10.413, 3.727], [8.286, 5.828, 9.744], [0.889, 0.923, 10.478]], "Nb": [[2.999, 5.882, 5.91], [4.417, 1.004, 10.22], [7.291, 4.145, 3.739], [7.785, 0.486, 2.384]], "O": [[1.357, 4.603, 2.784], [2.065, 2.082, 7.119], [8.414, 1.135, 7.755], [4.327, 0.803, 8.352], [3.264, 5.371, 10.065], [1.339, 6.45, 5.23], [7.038, 7.197, 0.42], [4.323, 1.676, 5.792], [6.319, 0.02, 6.73], [3.617, 9.676, 2.455], [2.445, 6.906, 2.28], [9.855, 3.368, 6.47], [7.831, 1.818, 5.271], [1.414, 4.082, 8.564], [0.261, 2.899, 1.162], [7.406, 6.417, 8.086], [2.631, 10.037, 10.435], [9.932, 10.173, 0.152], [3.015, 3.413, 1.369], [8.546, 4.669, 0.955], [4.57, 1.468, 1.65], [7.938, 1.629, 0.91], [1.406, 0.873, 2.007], [4.982, 7.243, 8.777], [0.992, 10.301, 8.533], [2.033, 7.634, 10.08], [8.312, 3.702, 9.179], [3.386, 9.134, 7.384], [3.347, 2.255, 3.528], [0.907, 2.351, 4.21], [0.921, 7.603, 7.866], [4.027, 3.626, 8.093], [5.153, 5.397, 6.8], [1.084, 8.869, 2.377], [2.606, 2.041, 9.769], [7.195, 5.846, 3.194], [7.944, 9.294, 1.802], [10.424, 0.727, 5.765], [3.147, 4.057, 5.525], [5.774, 2.309, 10.016], [10.054, 5.473, 8.647], [9.547, 7.312, 10.318], [9.001, 6.621, 5.927], [6.478, 3.417, 2.02], [5.428, 3.531, 4.241], [4.451, 5.171, 2.184], [4.476, 7.77, 0.801], [7.179, 4.544, 5.615], [4.649, 9.632, 4.929], [6.196, 0.571, 3.321], [9.103, 3.59, 3.576], [6.382, 7.782, 5.761], [5.753, 8.075, 3.202], [0.886, 5.415, 0.417], [4.037, 7.042, 4.859], [5.376, 9.997, 10.461], [7.497, 9.073, 9.31], [10.456, 1.956, 8.97], [9.369, 0.722, 3.385], [6.113, 4.927, 9.986], [10.035, 6.407, 2.681], [2.439, 0.286, 4.713], [0.219, 8.611, 4.662], [6.326, 2.652, 7.195], [2.808, 6.075, 7.722], [9.483, 9.15, 7.084]], "Si": [[7.206, 1.372, 6.729], [5.237, 8.148, 4.704], [2.585, 2.946, 8.404]], "Ti": [[7.209, 3.173, 0.13], [10.308, 7.745, 6.303], [9.602, 2.349, 5.014], [5.196, 3.616, 6.206], [2.499, 2.07, 5.358], [8.717, 8.843, 0.109], [2.78, 8.537, 1.198], [4.717, 5.395, 8.861], [4.24, 0.413, 3.458], [2.662, 5.264, 1.316], [5.909, 8.314, 9.86], [10.011, 0.31, 7.484], [4.616, 3.221, 2.448], [2.136, 8.907, 8.643], [9.992, 3.567, 8.285], [4.514, 0.025, 6.721], [0.88, 7.234, 3.373], [1.592, 2.727, 2.445], [10.237, 4.755, 1.701], [7.224, 6.296, 6.363], [1.335, 6.052, 9.109]]}}, "structure_relaxed_by_dft": {"cubic_cell_side_angstrom": 10.533, "positions_angstrom": {"Hf": [[5.787, 6.675, 1.905], [0.713, 10.426, 3.738], [8.286, 5.837, 9.759], [0.884, 0.933, 10.5]], "Nb": [[3.008, 5.89, 5.931], [4.408, 1.003, 10.252], [7.311, 4.156, 3.742], [7.797, 0.485, 2.39]], "O": [[1.366, 4.58, 2.782], [2.072, 2.084, 7.127], [8.429, 1.147, 7.756], [4.356, 0.785, 8.382], [3.29, 5.377, 10.089], [1.355, 6.457, 5.23], [7.034, 7.209, 0.405], [4.324, 1.684, 5.814], [6.331, 0.042, 6.713], [3.622, 9.68, 2.456], [2.441, 6.897, 2.282], [9.874, 3.378, 6.48], [7.852, 1.85, 5.264], [1.412, 4.086, 8.59], [0.279, 2.89, 1.15], [7.399, 6.377, 8.088], [2.627, 10.046, 10.462], [9.942, 10.188, 0.15], [3.034, 3.41, 1.364], [8.573, 4.664, 0.944], [4.571, 1.469, 1.666], [7.946, 1.628, 0.908], [1.415, 0.87, 2.014], [4.986, 7.246, 8.795], [0.994, 10.324, 8.549], [2.021, 7.641, 10.092], [8.322, 3.696, 9.19], [3.379, 9.158, 7.397], [3.356, 2.259, 3.541], [0.915, 2.351, 4.212], [0.914, 7.62, 7.88], [4.03, 3.629, 8.11], [5.126, 5.399, 6.8], [1.101, 8.877, 2.393], [2.604, 2.031, 9.776], [7.208, 5.846, 3.168], [7.93, 9.311, 1.792], [10.443, 0.735, 5.766], [3.146, 4.058, 5.53], [5.759, 2.316, 10.046], [10.059, 5.479, 8.673], [9.55, 7.326, 10.323], [9.032, 6.641, 5.932], [6.491, 3.411, 2.027], [5.447, 3.527, 4.25], [4.458, 5.175, 2.2], [4.465, 7.771, 0.81], [7.189, 4.573, 5.609], [4.654, 9.654, 4.94], [6.208, 0.583, 3.338], [9.125, 3.595, 3.57], [6.392, 7.792, 5.772], [5.761, 8.082, 3.209], [0.895, 5.413, 0.425], [4.038, 7.069, 4.888], [5.373, 10.011, 10.499], [7.492, 9.086, 9.314], [10.475, 1.959, 8.982], [9.386, 0.721, 3.385], [6.122, 4.926, 10.018], [10.072, 6.405, 2.684], [2.445, 0.295, 4.72], [0.233, 8.635, 4.682], [6.34, 2.67, 7.192], [2.791, 6.092, 7.74], [9.51, 9.182, 7.093]], "Si": [[7.224, 1.39, 6.723], [5.243, 8.167, 4.715], [2.584, 2.954, 8.417]], "Ti": [[7.214, 3.167, 0.123], [10.333, 7.774, 6.318], [9.633, 2.362, 5.015], [5.187, 3.617, 6.208], [2.493, 2.08, 5.362], [8.725, 8.858, 0.099], [2.779, 8.551, 1.214], [4.73, 5.4, 8.869], [4.254, 0.414, 3.457], [2.671, 5.26, 1.314], [5.904, 8.338, 9.867], [10.035, 0.33, 7.496], [4.638, 3.233, 2.465], [2.132, 8.925, 8.665], [10.001, 3.575, 8.305], [4.521, 0.035, 6.734], [0.894, 7.245, 3.387], [1.618, 2.719, 2.443], [10.253, 4.741, 1.708], [7.256, 6.31, 6.355], [1.327, 6.066, 9.132]]}}, "run_times": ["melt and quench on the learned potential PET-MAD-S 1.6 (with VASP's single points, to correct its pressure), 6 runs (98 to 101 atoms): 6,275 to 7,151 s each on 4 vCPUs (AMD EPYC).", "r²SCAN+rVV10 relaxation in VASP, 6 runs (98 to 101 atoms): 391 to 2,294 s each on 16 vCPUs (AMD EPYC, Intel Xeon).", "r²SCAN response to a field in VASP, 4 runs (98 to 101 atoms): 1,333 to 2,339 s each on 16 vCPUs (AMD EPYC, Intel Xeon).", "r²SCAN+rVV10 force constants in VASP, 4 runs (98 to 101 atoms): 576 to 2,647 s each on 16 vCPUs (AMD EPYC, Intel Xeon).", "r²SCAN+rVV10 elastic constants in VASP, 6 runs (98 to 101 atoms): 1,126 to 2,104 s each on 16 vCPUs (AMD EPYC, Intel Xeon).", "HSE06 levels in VASP, 4 runs (98 to 101 atoms): 230 to 402 s each on 16 vCPUs (AMD EPYC, Intel Xeon).", "r²SCAN optical spectrum in VASP, 4 runs (98 to 101 atoms): 640 to 1,251 s each on 16 vCPUs (AMD EPYC, Intel Xeon)."]}